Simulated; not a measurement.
{"formula": "Fe3NiAl4", "space_group": "P2/m", "property": "magnetic ground state among collinear orders", "method": {"name": "r²SCAN", "program": "our DFT code", "known_error": "On metals of V to Ni other than oxides and halides in our tests, it told rightly whether a magnet has a net moment or is an antiferromagnet in 82 of 96, made strong magnets' net moments 14% too large on average, and gave moments to 13 of 22 that have no magnetic order. Its competing phases and elements may have used any of our builds. Put on one zero, their energies agreed within 0.13 meV per atom in nine of ten, but about one magnetic run in fifty ended in another state."}, "notes": ["The moments are spins alone, and a site's is that within a sphere whose radius is about 0.4 of its atom's shortest bond.", "A label such as Fe1 counts that element's sites, in the structure's order.", "r²SCAN puts the magnetic metals Cr, Fe and Co too low in energy beside many of their compounds, so one that has been made can seem unstable, most of all where that element is among its competing phases.", "Plain r²SCAN's moments in the antiferromagnetic metals that we tested were about right where the measured ones are large, but 1 to 2 μB too high where those are about 2 μB or less. Plain r²SCAN also gives moments, small or large, to many metals that have no magnetic order."], "caution": "Some of these results are doubtful; see the notes after them.", "values": {"magnetic_order": "antiferromagnetic", "kind_of_order_is_decided_in_this_method": true, "net_moment_μB_per_formula_unit": 0.0, "site_moments_μB": {"Ni": [0.08, -0.08], "Fe1": [2.23, -2.23], "Fe2": [2.1, -2.1]}, "list_of_orders": [{"order": "the ground state's order (spins opposed in half of the Fe1–Fe2 pairs at 2.85 Å, all of the Fe1–Fe1 pairs at 2.97 Å and all of the Fe2–Fe2 pairs at 4.16 Å)", "energy_meV_per_magnetic_atom": -113}, {"order": "spins opposed in none of the Fe1–Fe2 pairs at 2.85 Å, all of the Fe1–Fe1 pairs at 2.97 Å and none of the Fe2–Fe2 pairs at 4.16 Å", "energy_meV_per_magnetic_atom": -49}, {"order": "spins opposed in all of the Fe1–Fe2 pairs at 2.85 Å, all of the Fe1–Fe1 pairs at 2.97 Å and all of the Fe2–Fe2 pairs at 4.16 Å (1.1 to 2.0 μB on Fe)", "energy_meV_per_magnetic_atom": -40}, {"order": "parallel spins", "energy_meV_per_magnetic_atom": 0}]}, "structure": {"cell": {"a": 4.071, "b": 2.973, "c": 8.141, "beta": 93.99}, "sites": [["Fe", "1a", 0, 0, 0], ["Fe", "2m", 0.4638, 0, 0.2447], ["Ni", "1c", 0, 0, 0.5], ["Al", "1e", 0.5, 0.5, 0], ["Al", "1h", 0.5, 0.5, 0.5], ["Al", "2n", 0.0289, 0.5, 0.7433]], "relaxed_in": "r²SCAN", "starting_structure": "a guess, made by putting other elements into a known structure and scaling its cell"}, "ground_state": {"method": "r²SCAN", "program": "our DFT code", "energy_above_hull_meV_per_atom": 37}, "repeats": [{"of": "relaxation and ground state", "report": ["VASP relaxed Fe₃NiAl₄ again in r²SCAN, from our DFT code's structure but with its own starting spins, with VASP's own PAW files and energies of the elements. Our DFT code's values are in brackets.", "It has space group P2/m, with a = 4.146 Å (4.071 Å), b = 2.856 Å (2.973 Å), c = 8.291 Å (8.141 Å), β = 94.46° (93.99°), and no atom shifted by more than 0.024 Å within the cell.", "Formation energy: −0.330 eV per atom (−0.327).", "Volume: 12.23 Å³ per atom (12.29).", "Gap: 0.00 eV (0.00).", "Net moment: 2.46 μB per formula unit (0.00).", "Largest site moment: 2.29 μB (2.23).", "Magnetism: ferrimagnetic, with a net moment of 2.46 μB per formula unit (μ₀M = 0.293 T). Spins are opposed in half of the Fe1–Fe2 pairs at 2.70 Å and in none of the Fe1–Fe1 pairs at 2.86 Å. The moments within atomic spheres, whose radii are about 0.4 of each atom's shortest bond and so grow with it, are Ni 0.06 and 0.03; Fe1 2.29; Fe2 2.18 and −1.88; Al1 −0.04 μB.", "This is the lowest state found from 41 collinear starts. On one structure close to the final one, rougher runs with fewer k-points give the states these energies in meV per Fe, by the share of pairs that are opposed: this order (half of Fe1–Fe2 at 2.70 Å, none of Fe1–Fe1 at 2.86 Å and half of Fe1–Fe2 at 3.14 Å), −75; none of Fe1–Fe2 at 2.70 Å, all of Fe1–Fe1 at 2.86 Å and all of Fe1–Fe2 at 3.14 Å, −59; all of Fe1–Fe2 at 2.70 Å, all of Fe1–Fe1 at 2.86 Å and none of Fe1–Fe2 at 3.14 Å, −58; parallel, 0. With each relaxed and with the full k-points, this state lies 54 meV per Fe below parallel spins. The list leaves out further states, from −15.3 up.", "This order shifts atoms by up to 0.07 Å, which is averaged out in the structure above."], "run_times": {"this_calculation": ["VASP, r²SCAN single point (16 atoms, 30 k-points, spin-polarised, light settings): 7.3 min on 4 vCPUs (AMD EPYC).", "VASP, r²SCAN single point, 52 runs: from 5.5 min (16 atoms, 196 k-points, light settings) to 2.8 h (32 atoms, 100 k-points, spin-polarised, light settings) on 16 vCPUs, summing to 20 h.", "The learned potential PET-OMat, finite-difference Hessian to precondition DFT's relaxation, 12 runs: from 8 s (16 atoms) to 14 s (32 atoms) on 4 vCPUs, summing to 2.0 min.", "VASP, r²SCAN relaxation, 8 runs (16 atoms, spin-polarised): from 15 min (100 k-points, 2 steps) to 53 min (108 k-points, 8 steps) on 16 vCPUs, summing to 4.9 h.", "VASP, r²SCAN relaxation, 4 runs (spin-polarised): from 21 min (16 atoms, 240 k-points, 2 steps) to 2.8 h (32 atoms, 64 k-points, 17 steps) on 32 vCPUs (AMD EPYC), summing to 5.1 h.", "VASP, r²SCAN single point with band energies (16 atoms, 256 k-points, bands at 202 k-points, spin-polarised): 29 min on 32 vCPUs (AMD EPYC).", "Together these used 584 vCPU-hours."]}}], "notes_on_the_results": {"notes": ["By their coarse meshes of k-points, the list's energies can be several meV off.", "The crystal's relaxation began in space group Pmmm with 8 atoms in the primitive cell, and didn't keep that symmetry.", "Another structure of this formula, one from Alexandria in space group P4/mmm, lies 10 meV per atom below the crystal.", "Spins are parallel out to 2.65 Å, and opposed in all of the Fe1–Fe1 pairs at 2.97 Å and in all of the Fe2–Fe2 pairs at 2.97 Å. The spins form alternating (1 1 −2) layers, 2.1 Å apart.", "This is the lowest state found from 30 collinear starts. The list's distances and energies, per Fe, are from rougher runs with fewer k-points, on one structure from earlier in the search, far from the final one. With the two compared states relaxed and with the full k-points, this state lies 55 meV per Fe below parallel spins. The list leaves out further states, from −34 up."]}}